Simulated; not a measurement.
{"formula": "Ba2Ir2InSn3", "space_group": "Cm", "property": "surface energy and work function", "of": {"face": "(1 0 0)", "terminations": ["half a plane of Ba, with InSn at 1.43 Å beneath it as cut", "half a plane of Ba, with Ba at 1.31 Å and 2 Sn at 2.75 Å beneath it as cut"]}, "method": {"name": "r²SCAN on a slab", "program": "dft", "known_error": "In our r²SCAN tests, work functions were 0.2 eV too low on average and up to 0.7 (37 faces of 16 crystals), and five elements' mean surface energies within 21% of measurement; compounds' are untested."}, "notes": ["The surface stress is rough: in our test on one face of a metal, it went from 0.8 to 1.9 N/m with the mesh and the thickness.", "The cut leaves half of one plane on each side, and a face that ends in a whole plane can have very different values.", "The cut breaks 17.5 Ba–Sn (3.54 to 3.88 Å), 8.8 Ba–In (3.54 to 3.82 Å), 7.3 Ba–Ir (3.39 to 3.62 Å) and 2.9 Ba–Ba (4.07 to 4.11 Å) bonds per nm², for the two new faces together.", "The slab's two sides differ, so its energy and stress are their means, and any pair of numbers is in the order of the terminations.", "The slab is bare and stoichiometric. A learned potential (PET-OMat) chose its cut and starting positions, from which r²SCAN relaxed it, with its middle held. A reconstruction may have been missed, and no other thickness was tried.", "The values leave out spin–orbit coupling."], "values": {"mean_surface_energy_J_per_m2": 0.7, "work_function_eV": [2.74, 2.06], "mean_tensile_surface_stress_averaged_over_directions_N_per_m": 0.3, "outer_atoms_move_out_from_slab_middle_A": [{"Ba": -0.23}, {"Ba": -0.41}]}, "structure": {"cell": {"a": 12.491, "b": 4.422, "c": 7.753, "beta": 90.25}, "sites": [["Ba", "2a", 0, 0, 0], ["Ba", "2a", 0.1048, 0, 0.5031], ["Ir", "2a", 0.271, 0, 0.9985], ["Ir", "2a", 0.8311, 0, 0.5092], ["In", "2a", 0.3868, 0, 0.3053], ["Sn", "2a", 0.3843, 0, 0.6958], ["Sn", "2a", 0.7177, 0, 0.809], ["Sn", "2a", 0.7231, 0, 0.2009]], "relaxed_in": "r²SCAN", "starting_structure": "a calculated one from the Open Quantum Materials Database", "slab": {"atoms": 48, "thickness_A": 18.7, "surface_cell": {"a": 7.75, "b": 8.84, "gamma": 90.0}}}, "ground_state": {"method": "r²SCAN", "program": "dft", "energy_above_hull_meV_per_atom": 4, "magnetic_order": "none"}, "notes_on_the_results": {"notes": ["Another cut of this face gives 0.58 J/m², as the mean of its two sides."]}, "run_times": {"this_property": ["The learned potential PET-OMat, first guess at the structure, which DFT may not use (8 atoms): 10 s on 4 vCPUs (AMD EPYC).", "The learned potential PET-OMat, screening and relaxations of candidate slabs, 3 runs (at most 112 atoms): from 51 s (1 face) to 3.9 min (13 faces) on 16 vCPUs (AMD EPYC), summing to 5.6 min.", "r²SCAN relaxation in a fixed cell, 5 runs (cell with vacuum): from 25 s (16 atoms, 81 k-points, 5 steps) to 4.3 min (48 atoms, 25 k-points, 5 steps) on 16 vCPUs, summing to 9.2 min.", "r²SCAN single point, 9 runs: from 27 s (8 atoms, 1,001 k-points) to 3.4 min (48 atoms, 49 k-points, cell with vacuum) on 16 vCPUs, summing to 13 min.", "Together these used 7.4 vCPU-hours.", "These runs were for 5 cuts of its faces together."]}}